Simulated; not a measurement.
{"formula": "BiSeI", "space_group": "Pnma", "property": "infrared spectrum", "method": {"name": "r²SCAN+rVV10, from the harmonic vibrations at Γ and the Born charges, with the response to a field in r²SCAN", "program": "dft", "known_error": "In our tests of r²SCAN on 200 measured infrared and Raman lines of 41 crystals, half of the frequencies were within 1.6% and nine in ten within 7%, soft ones worst, but no intensity was compared with a measurement."}, "notes": ["By symmetry, the optical modes are 6Ag + 3B1g + 6B2g + 3B3g, seen in Raman spectra alone; 5B1u + 2B2u + 5B3u, seen in infrared spectra alone; and 3Au, seen in neither.", "Only a few kinds of bond are examined in naming a mode's motion, so it may also stretch others.", "The lines are at their harmonic, transverse frequencies. Stability away from Γ wasn't calculated. Intensities are areas, averaged over directions and for a mole of the formula as it's written. A relative one has the largest as 100, and is null where symmetry forbids the line. Brackets give the direction of the field that is absorbed. Only the main shares of the kinetic energy are given.", "The values leave out spin–orbit coupling.", "The remaining notes are on the crystal's structure and ground state.", "Without spin–orbit coupling, the gap in r²SCAN+rVV10 of a compound of Pb, Bi or Po can be far wider than the real one, as it is in PbTe and Bi₂Te₃.", "With spin–orbit coupling a gap in r²SCAN+rVV10 is usually too narrow, so it needn't be nearer the real one than the gap without."], "values": {"infrared_active_lines": 12, "strongest_line_cm-1": 47, "its_intensity_km_per_mol": 247, "total_intensity_km_per_mol": 595, "highest_polar_longitudinal_frequency_cm-1": 194, "lines": [{"frequency_cm-1": 23, "symmetry": "Au", "relative_intensity": null, "raman_active": false, "kinetic_energy": "Bi 71%, Se 16%"}, {"frequency_cm-1": 30, "symmetry": "B3u (∥ a)", "relative_intensity": 0, "raman_active": false, "kinetic_energy": "Bi 50%, I 32%, Se 18%"}, {"frequency_cm-1": 39, "symmetry": "Ag", "relative_intensity": null, "raman_active": true, "kinetic_energy": "Bi 57%, I 31%"}, {"frequency_cm-1": 40, "symmetry": "B1u (∥ c)", "relative_intensity": 6, "raman_active": false, "kinetic_energy": "Bi 68%, Se 20%"}, {"frequency_cm-1": 42, "symmetry": "B2g", "relative_intensity": null, "raman_active": true, "kinetic_energy": "Bi 47%, I 39%"}, {"frequency_cm-1": 42, "symmetry": "B1g", "relative_intensity": null, "raman_active": true, "kinetic_energy": "Bi 94%"}, {"frequency_cm-1": 45, "symmetry": "B3g", "relative_intensity": null, "raman_active": true, "kinetic_energy": "Bi 90%"}, {"frequency_cm-1": 47, "symmetry": "B2u (∥ b)", "relative_intensity": 100, "raman_active": false, "kinetic_energy": "I 59%, Bi 41%"}, {"frequency_cm-1": 56, "symmetry": "Au", "relative_intensity": null, "raman_active": false, "kinetic_energy": "I 81%, Bi 18%"}, {"frequency_cm-1": 58, "symmetry": "B2g", "relative_intensity": null, "raman_active": true, "kinetic_energy": "I 83%, Bi 15%"}, {"frequency_cm-1": 58, "symmetry": "Ag", "relative_intensity": null, "raman_active": true, "kinetic_energy": "I 79%, Bi 20%"}, {"frequency_cm-1": 60, "symmetry": "B1u (∥ c)", "relative_intensity": 2, "raman_active": false, "kinetic_energy": "I 93%"}, {"frequency_cm-1": 65, "symmetry": "B3u (∥ a)", "relative_intensity": 6, "raman_active": false, "kinetic_energy": "I 68%, Bi 27%"}, {"frequency_cm-1": 68, "symmetry": "B1g", "relative_intensity": null, "raman_active": true, "kinetic_energy": "I 97%"}, {"frequency_cm-1": 71, "symmetry": "B3g", "relative_intensity": null, "raman_active": true, "kinetic_energy": "I 94%"}, {"frequency_cm-1": 78, "symmetry": "Ag", "relative_intensity": null, "raman_active": true, "kinetic_energy": "Bi 63%, I 23%"}, {"frequency_cm-1": 86, "symmetry": "B2g", "relative_intensity": null, "raman_active": true, "kinetic_energy": "Bi 71%"}, {"frequency_cm-1": 88, "symmetry": "B1u (∥ c)", "relative_intensity": 30, "raman_active": false, "kinetic_energy": "I 58%, Bi 30%"}, {"frequency_cm-1": 95, "symmetry": "B3u (∥ a)", "relative_intensity": 7, "raman_active": false, "kinetic_energy": "I 69%, Bi 24%"}, {"frequency_cm-1": 102, "symmetry": "Ag", "relative_intensity": null, "raman_active": true, "kinetic_energy": "I 66%, Bi 27%"}, {"frequency_cm-1": 113, "symmetry": "B2g", "relative_intensity": null, "raman_active": true, "kinetic_energy": "I 62%, Bi 25%"}, {"frequency_cm-1": 130, "symmetry": "Au", "relative_intensity": null, "raman_active": false, "kinetic_energy": "Se 84%", "motion": "stretches Bi–Se"}, {"frequency_cm-1": 131, "symmetry": "B2u (∥ b)", "relative_intensity": 50, "raman_active": false, "kinetic_energy": "Se 81%", "motion": "stretches Bi–Se"}, {"frequency_cm-1": 142, "symmetry": "B1g", "relative_intensity": null, "raman_active": true, "kinetic_energy": "Se 95%", "motion": "stretches Bi–Se"}, {"frequency_cm-1": 143, "symmetry": "B3g", "relative_intensity": null, "raman_active": true, "kinetic_energy": "Se 94%", "motion": "stretches Bi–Se"}, {"frequency_cm-1": 158, "symmetry": "Ag", "relative_intensity": null, "raman_active": true, "kinetic_energy": "Se 82%, Bi 18%", "motion": "stretches Bi–Se"}, {"frequency_cm-1": 163, "symmetry": "B1u (∥ c)", "relative_intensity": 20, "raman_active": false, "kinetic_energy": "Se 77%, Bi 22%", "motion": "stretches Bi–Se"}, {"frequency_cm-1": 165, "symmetry": "B2g", "relative_intensity": null, "raman_active": true, "kinetic_energy": "Se 73%, Bi 25%", "motion": "stretches Bi–Se"}, {"frequency_cm-1": 166, "symmetry": "B3u (∥ a)", "relative_intensity": 4, "raman_active": false, "kinetic_energy": "Se 74%, Bi 26%", "motion": "stretches Bi–Se"}, {"frequency_cm-1": 187, "symmetry": "B1u (∥ c)", "relative_intensity": 6, "raman_active": false, "kinetic_energy": "Se 72%, Bi 24%", "motion": "stretches Bi–Se"}, {"frequency_cm-1": 188, "symmetry": "Ag", "relative_intensity": null, "raman_active": true, "kinetic_energy": "Se 85%", "motion": "stretches Bi–Se"}, {"frequency_cm-1": 189, "symmetry": "B3u (∥ a)", "relative_intensity": 9, "raman_active": false, "kinetic_energy": "Se 76%, Bi 23%", "motion": "stretches Bi–Se"}, {"frequency_cm-1": 191, "symmetry": "B2g", "relative_intensity": null, "raman_active": true, "kinetic_energy": "Se 83%, Bi 16%", "motion": "stretches Bi–Se"}]}, "structure": {"cell": {"a": 8.795, "b": 4.226, "c": 10.663}, "sites": [["Bi", "4c", 0.1256, 0.25, 0.1285], ["Se", "4c", 0.3313, 0.25, 0.4511], ["I", "4c", 0.0152, 0.25, 0.6735]], "relaxed_in": "r²SCAN+rVV10", "starting_structure": "a measured one from the Crystallography Open Database"}, "measured": ["The measured highest Raman-active phonon that isn't an LO mode is 181 cm⁻¹, by Raman scattering, on a film (Caño et al., Small, 2025).", "A measured frequency includes anharmonicity, which a harmonic one leaves out, and a mode that the measurement doesn't see can lie higher."], "ground_state": {"method": "r²SCAN+rVV10", "program": "dft", "energy_above_hull_meV_per_atom": 0, "magnetic_order": "none"}, "notes_on_the_results": {"notes": ["The Born charges, as means over directions and each element's atoms, are 4.19 for Bi, −1.93 for Se and −2.25 for I. A line's dipole needn't follow from the mean Born charges, since their principal values run from 2.38 to 6.18 for Bi, from −3.14 to −0.86 for Se and from −3.05 to −0.91 for I."]}, "run_times": {"this_property": ["r²SCAN+rVV10 finite-difference Γ-point phonons with their ground state (12 atoms, 40 k-points): 62 s on 16 vCPUs (AMD EPYC).", "r²SCAN DFPT permittivity and Born charges with their ground state (12 atoms, 40 k-points, further k-points of its own for the field's response): 65 s on 16 vCPUs (AMD EPYC).", "Together these used 34 vCPU-minutes."]}}